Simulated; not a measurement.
{"formula": "ErNiB4", "space_group": "Pbam", "property": "optical response and colour of a metal", "method": {"name": "r²SCAN", "program": "our DFT code", "known_error": "In our tests on 21 metals, its reflectance near 633 nm missed the measured one by 4 percentage points in the median, but by 19 to 28 in copper, TiN and AuAl₂, and in an earlier test by 38 in VN."}, "notes": ["The spectrum is that of independent particles, without local fields or spin–orbit coupling. The free electrons' damping isn't calculated, but taken as 0.1 eV. The transitions between bands are smeared by 0.1 eV, and their lifetimes, which would smooth peaks and dips, are left out.", "A reflectance is a flat surface's at normal incidence, and the colour is that of its mirror reflection in daylight. They and ε are means over polarisations. The film is free-standing and has that mean ε, and the sunlight is AM1.5G. The sphere is far smaller than the wavelength, and a value for a range is a mean over photon energy.", "The 4f electrons of Er are held in the core, so every transition from or to them is missing.", "The lowest plasmon is taken as the first energy at which ε₁ rises through zero with an ε₂ under 2, or under 5 if that zero is sharp. The strongest peak of energy loss can lie far higher. Over 8 eV ε₁ often grazes zero, so the plasmon can be many eV wide, and another zero could have counted. Its energy hasn't been tested against measurement.", "The remaining notes are on the crystal's structure and ground state.", "A real form can lie above another if it is made at high pressure or temperature. DFT can also misrank two forms, as r²SCAN puts rutile above anatase, and hcp Co above bcc.", "Er is calculated as trivalent, with its 4f electrons held in the core, so their moment and levels are left out. Its PAW file is pslibrary's, regenerated with an added f projector that was set by agreement with VASP."], "values": {"unscreened_plasma_energy_of_free_electrons_eV": 3.29, "least_unscreened_plasma_energy_over_polarisations_eV": 2.3, "polarisation_of_plasmon_and_onset": "along c", "lowest_plasmon_eV": 19.83, "interband_onset_eV": null, "reflectance_percent": {"450 nm": 38, "550 nm": 37, "633 nm": 42, "650 nm": 42}, "permittivity_at_633_nm": {"ε1": 3.1, "ε2": 12}, "interband_ε2": {"0.5 eV": 51, "0.75 eV": 41, "1 eV": 24, "1.25 eV": 17, "1.5 eV": 13, "2 eV": 12, "3 eV": 10, "5 eV": 8.8}, "colour_CIELAB": {"L*": 68, "a*": 4, "b*": 0, "C*": 4}, "sunlight_absorbed_by_an_opaque_piece_percent": 52, "daylight_through_a_10_nm_film_percent": 38, "width_of_hyperbolic_range_eV": 0.0, "absorption_of_a_small_sphere_in_water_um2_per_um3": {"400 to 700 nm": 15, "700 to 1350 nm": 8.6}, "mean_interband_ε2_from_800_to_2500_nm": 27}, "structure": {"cell": {"a": 5.868, "b": 11.383, "c": 3.379}, "sites": [["Er", "4g", 0.1271, 0.1502, 0], ["Ni", "4g", 0.1335, 0.4117, 0], ["B", "4h", 0.0217, 0.6911, 0.5], ["B", "4h", 0.1133, 0.5471, 0.5], ["B", "4h", 0.1377, 0.9669, 0.5], ["B", "4h", 0.2153, 0.815, 0.5]], "relaxed_in": "r²SCAN", "starting_structure": "a calculated one from the Materials Project"}, "ground_state": {"method": "r²SCAN", "program": "our DFT code", "energy_above_hull_meV_per_atom": 37, "magnetic_order_without_4f_moments": "none"}, "notes_on_the_results": {"notes": ["The free electrons' plasma energy is 3.29 eV (3.1 along a, 2.3 along b and 4.2 along c). The plasmon is given for light polarised along c, where the crystal conducts best. That polarisation's ε₁ first rises through zero at 1.51 eV, but with an ε₂ of 14 that is too damped to count as a plasmon. The lowest zero that is sharp, or has little loss, is the plasmon at 19.83 eV.", "For light polarised along c, the ε₂ of the transitions between bands is already over 1 at 0.3 eV, the lowest energy that is looked at, so no onset is given. A clear window, in which it stays under 1 just above the plasmon, is looked for only where the plasmon lies under 5 eV.", "At 633 nm, depending on the polarisation, it reflects 38% along a, 44% along b and 44% along c, a contrast of 6 points.", "The absorption of a small sphere of it in water has no strong, clear peak between 0.5 and 5 eV, but rises to 45 μm² per μm³ by 5 eV. The sphere's plasmon needs ε₁ near −3.5 and a small ε₂.", "From 4.05 eV to 5.35 eV, ε₁ is negative for one polarisation and positive for another, and that is the widest of several such stretches. But to count as hyperbolic it has to be larger in size than ε₂ in both, and no such range is 0.05 eV wide. Within that stretch it comes nearest at 4.64 eV, where ε is 4.5 + 8.2i along a, 5.0 + 8.1i along b and −1.3 + 8.4i along c.", "The remaining notes are on the crystal's structure and ground state.", "The crystal lies 37 meV per atom above another structure of this formula, a measured one (COD 1511732) in space group I4/mmm."]}, "run_times": {"this_property": ["Our DFT code, r²SCAN single point with independent-particle optics (24 atoms, 270 k-points, 135-point k-mesh for the optics, 202 bands, k·p interpolation between the k-points): 51 s on 16 vCPUs (AMD EPYC)."]}}